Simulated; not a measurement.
{"series": "Reduction of V(IV) with 2 × fluoride, at a net charge of q, to V(III), with a proton for each electron", "what_changes": "the net charge q, by protons", "about": "These values are gathered from the members' own records, and the series may have further members that aren't given here. A pair of members is compared in the methods that have both. The methods disagree on it if two put it in opposite orders, each by more than any stated margin, and it's otherwise too close to tell if one is within that margin. Signs are counted likewise. A percentage is null where the mean size is within the margin. Agreement between methods doesn't show that they're right.", "quantities": [{"quantity": "standard potential against the hydrogen electrode, in V, with 12 outer waters", "methods_and_checks": ["Single points in def2-TZVPD and SMD water, with any CCSD(T) in a local approximation (DLPNO) and near its basis limit, on B3LYP-D4's structures and vibrations of the lowest forms that a learned potential proposed, at 25 °C. Any CCSD(T) has ωB97M-V's outer waters. All methods share their arrangements, which scatter by about 6 kJ/mol a solute, so small differences between members may be chance. Against 76 potentials that were measured, or follow from measured constants, ωB97M-V's values with 12 outer waters were 0.20 V off on average (34% of their mean size), with a mean error of +0.12. The other methods' average misses were: PBE0-D3(BJ) 0.19, r²SCAN-D4 0.31, CCSD(T) 0.08 (on 12). Between like-charged cases that differ only in the ion or the ligand, the 104 changes were off by 35% of their measured mean size, and 96% of the 83 of 0.2 V or more had the right sign. Within one oxidation state, the 46 changes were off by 14% of their measured mean size, and 100% of the 35 of 0.2 V or more had the right sign. The check of ωB97M-V, whose marks were 0.3 V, 50% and 85%, was passed."], "members": [{"member": "q = 0", "note": "[VOF₂(H₂O)₃] + H⁺ + e⁻ ⇌ [VF₂(OH)(H₂O)₃].", "ωB97M-V": 0.67, "PBE0-D3(BJ)": 0.55, "r²SCAN-D4": 0.13}, {"member": "q = −1", "note": "[VOF₂(OH)(H₂O)]⁻ + H₂O + H⁺ + e⁻ ⇌ [VF₂(OH)₂(H₂O)₂]⁻.", "ωB97M-V": 0.46, "PBE0-D3(BJ)": 0.24, "r²SCAN-D4": -0.16}], "agreement": {"margin": 0.05, "all methods": {"on_each_member's_sign": {"agree": 1, "disagree": 1}, "on_each_pair's_order": {"agree": 1, "disagree": 0}}, "PBE0-D3(BJ) against ωB97M-V": {"on_each_member's_sign": {"agree": 2, "disagree": 0}, "on_each_pair's_order": {"agree": 1, "disagree": 0}, "mean_difference": -0.17, "mean_absolute_difference_as_percent_of_the_mean_size": 30.1, "mean_absolute_difference_in_changes_between_members_as_percent_of_their_mean_size": 47.6}, "r²SCAN-D4 against ωB97M-V": {"on_each_member's_sign": {"agree": 1, "disagree": 1}, "on_each_pair's_order": {"agree": 1, "disagree": 0}, "mean_difference": -0.58, "mean_absolute_difference_as_percent_of_the_mean_size": 102.7, "mean_absolute_difference_in_changes_between_members_as_percent_of_their_mean_size": 38.1}}}, {"quantity": "standard potential against the hydrogen electrode, in V, with no outer waters", "methods_and_checks": ["Single points in def2-TZVPD and SMD water, with any CCSD(T) in a local approximation (DLPNO) and near its basis limit, on B3LYP-D4's structures and vibrations of the lowest forms that a learned potential proposed, at 25 °C. Each species' form was chosen by ωB97M-V, allowing for outer waters, and so needn't be its lowest without them, or in another method. Against 76 potentials that were measured, or follow from measured constants, ωB97M-V's values with no outer waters were 0.47 V off on average (83% of their mean size), with a mean error of +0.43. The other methods' average misses were: PBE0-D3(BJ) 0.36, r²SCAN-D4 0.27, LC-ωPBE-D3(BJ) 0.44, CCSD(T) 0.29 (on 12). Between like-charged cases that differ only in the ion or the ligand, the 104 changes were off by 29% of their measured mean size, and 99% of the 83 of 0.2 V or more had the right sign. Within one oxidation state, the 46 changes were off by 18% of their measured mean size, and 100% of the 35 of 0.2 V or more had the right sign. The check of ωB97M-V, whose marks were 0.3 V, 50% and 85%, was missed."], "members": [{"member": "q = 0", "note": "[VOF₂(H₂O)₃] + H⁺ + e⁻ ⇌ [VF₂(OH)(H₂O)₃].", "ωB97M-V": 0.54, "PBE0-D3(BJ)": 0.43, "r²SCAN-D4": -0.02, "LC-ωPBE-D3(BJ)": 0.51}, {"member": "q = −1", "note": "[VOF₂(OH)(H₂O)]⁻ + H₂O + H⁺ + e⁻ ⇌ [VF₂(OH)₂(H₂O)₂]⁻.", "ωB97M-V": 0.15, "PBE0-D3(BJ)": -0.05, "r²SCAN-D4": -0.44, "LC-ωPBE-D3(BJ)": 0.07}], "agreement": {"margin": 0.05, "all methods": {"on_each_member's_sign": {"agree": 0, "disagree": 1, "too_close_to_tell": 1}, "on_each_pair's_order": {"agree": 1, "disagree": 0}}, "PBE0-D3(BJ) against ωB97M-V": {"on_each_member's_sign": {"agree": 1, "disagree": 0, "too_close_to_tell": 1}, "on_each_pair's_order": {"agree": 1, "disagree": 0}, "mean_difference": -0.155, "mean_absolute_difference_as_percent_of_the_mean_size": 44.9, "mean_absolute_difference_in_changes_between_members_as_percent_of_their_mean_size": 23.1}, "r²SCAN-D4 against ωB97M-V": {"on_each_member's_sign": {"agree": 0, "disagree": 1, "too_close_to_tell": 1}, "on_each_pair's_order": {"agree": 1, "disagree": 0}, "mean_difference": -0.575, "mean_absolute_difference_as_percent_of_the_mean_size": 166.7, "mean_absolute_difference_in_changes_between_members_as_percent_of_their_mean_size": 7.7}, "LC-ωPBE-D3(BJ) against ωB97M-V": {"on_each_member's_sign": {"agree": 2, "disagree": 0}, "on_each_pair's_order": {"agree": 1, "disagree": 0}, "mean_difference": -0.055, "mean_absolute_difference_as_percent_of_the_mean_size": 15.9, "mean_absolute_difference_in_changes_between_members_as_percent_of_their_mean_size": 12.8}}}]}